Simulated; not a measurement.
{"formula": "C16H15ClN4O2", "space_group": "P-1", "property": "relaxed structure and formation energy", "method": {"name": "r²SCAN+rVV10", "program": "dft", "known_error": "On molecular and organic crystals with hydrogen in our tests, none with a Hubbard U, it put 14 formation energies 0.1 eV per atom below their measured enthalpies, and made volumes 5% too small, on average. Its competing phases and elements may have used any of our builds. Put on one zero, their energies agreed within 0.13 meV per atom in nine of ten, but about one magnetic run in fifty ended in another state."}, "notes": ["The hull is built from a list of measured and predicted phases of these elements, in the same method. Most of those were relaxed by a learned potential and then loosely by DFT, which in a few left the potential's cell as it was.", "The formation energy leaves out zero-point energy, which matters with so much hydrogen.", "The cohesive energy is relative to free atoms, and not to free molecules.", "An organic compound can lie far above the hull and still keep, since its bonds change only over high barriers.", "The groups are judged by their atoms' distances, and leave out bonds to metals.", "A label such as C1 counts that element's sites, in the structure's order.", "The formation energy is relative to graphite, H₂ molecules, O₂ molecules, N₂ molecules and Cl₂ molecules.", "Our list of phases has no other structure of this formula, so none was compared.", "In a crystal of molecules, the gap in r²SCAN+rVV10 was typically 35 to 45% narrower than by G₀W₀ in our tests."], "structure": {"cell": {"a": 7.937, "b": 8.171, "c": 12.249, "alpha": 79.89, "beta": 79.23, "gamma": 67.27}, "sites": [["C", "2i", 0.0168, 0.2268, 0.2444], ["C", "2i", 0.0142, 0.3936, 0.2088], ["C", "2i", 0.0161, 0.7674, 0.1119], ["C", "2i", 0.0712, 1.0083, 0.6378], ["C", "2i", 0.0944, 0.8269, 0.6591], ["C", "2i", 0.1279, 0.4312, 0.1099], ["C", "2i", 0.1813, 0.0649, 0.5504], ["C", "2i", 0.2257, 0.7079, 0.5877], ["C", "2i", 0.2604, 0.5778, 0.978], ["C", "2i", 0.3125, 0.9474, 0.4801], ["C", "2i", 0.3319, 0.7681, 0.4994], ["C", "2i", 0.3264, 0.3983, 0.9642], ["C", "2i", 0.3221, 0.7032, 0.9039], ["C", "2i", 0.4709, 0.2566, 0.2616], ["C", "2i", 0.4679, 0.5589, 0.1971], ["C", "2i", 0.4743, 0.8598, 0.1341], ["H", "2i", 0.0336, 0.8957, 0.311], ["H", "2i", -0.0551, 0.7455, 0.1946], ["H", "2i", 0.0735, 0.4956, 0.7447], ["H", "2i", 0.1012, 0.8426, 0.1161], ["H", "2i", 0.1081, 0.1214, 0.1944], ["H", "2i", 0.0835, 0.1567, 0.9457], ["H", "2i", 0.2449, 0.5675, 0.6011], ["H", "2i", 0.3972, 0.9947, 0.4123], ["H", "2i", 0.3691, 0.3335, 0.3238], ["H", "2i", 0.3793, 0.9357, 0.0735], ["H", "2i", 0.4302, 0.6755, 0.4438], ["H", "2i", 0.4107, 0.0942, 0.8808], ["H", "2i", 0.4094, 0.1941, 0.2172], ["H", "2i", 0.4154, 0.8468, 0.6995], ["H", "2i", 0.4038, 0.8782, 0.2187], ["O", "2i", 0.271, 0.8645, 0.9088], ["O", "2i", 0.3434, 0.6178, 0.272], ["N", "2i", 0.1325, 0.5969, 0.072], ["N", "2i", 0.2469, 0.3069, 0.0444], ["N", "2i", 0.4569, 0.3307, 0.8771], ["N", "2i", 0.4581, 0.6224, 0.8179], ["Cl", "2i", 0.1538, 0.2896, 0.5296]], "relaxed_in": "r²SCAN+rVV10", "before_relaxation": {"source": "a measured one from the Crystallography Open Database", "space_group": "P-1", "cell": {"a": 8.244, "b": 8.319, "c": 12.722, "alpha": 77.86, "beta": 77.5, "gamma": 66.21}, "sites": [["C", "2i", 0.012, 0.2324, 0.2406], ["C", "2i", 0.015, 0.393, 0.2053], ["C", "2i", 0.0255, 0.7595, 0.1158], ["C", "2i", 0.0796, 0.9984, 0.6402], ["C", "2i", 0.0964, 0.8218, 0.662], ["C", "2i", 0.1285, 0.4311, 0.1073], ["C", "2i", 0.1834, 0.054, 0.551], ["C", "2i", 0.2158, 0.706, 0.5905], ["C", "2i", 0.2602, 0.5771, 0.9787], ["C", "2i", 0.3014, 0.9396, 0.4812], ["C", "2i", 0.3158, 0.7654, 0.5009], ["C", "2i", 0.3208, 0.4026, 0.965], ["C", "2i", 0.3219, 0.7032, 0.9057], ["C", "2i", 0.4757, 0.2575, 0.2597], ["C", "2i", 0.481, 0.553, 0.1946], ["C", "2i", 0.4868, 0.8509, 0.1336], ["H", "2i", 0.0015, 0.9209, 0.3144], ["H", "2i", 0.0091, 0.7366, 0.1938], ["H", "2i", 0.0588, 0.5151, 0.7549], ["H", "2i", 0.0844, 0.8424, 0.0917], ["H", "2i", 0.0875, 0.1439, 0.1987], ["H", "2i", 0.0891, 0.1916, 0.9089], ["H", "2i", 0.2283, 0.5876, 0.6032], ["H", "2i", 0.3706, 0.9788, 0.4216], ["H", "2i", 0.3799, 0.3266, 0.3092], ["H", "2i", 0.3909, 0.9173, 0.0916], ["H", "2i", 0.3937, 0.6869, 0.4533], ["H", "2i", 0.4174, 0.1063, 0.8917], ["H", "2i", 0.431, 0.197, 0.2235], ["H", "2i", 0.4314, 0.8278, 0.7008], ["H", "2i", 0.4439, 0.865, 0.2088], ["O", "2i", 0.2733, 0.8609, 0.9115], ["O", "2i", 0.3642, 0.6078, 0.2698], ["N", "2i", 0.1351, 0.5941, 0.0715], ["N", "2i", 0.2414, 0.3103, 0.0434], ["N", "2i", 0.4474, 0.3371, 0.8786], ["N", "2i", 0.4516, 0.6251, 0.8212], ["Cl", "2i", 0.1622, 0.2751, 0.528]]}}, "values": {"formation_energy_eV_per_atom": -0.158, "energy_above_hull_meV_per_atom": 222, "cohesive_energy_eV_per_atom": 5.01, "band_gap_eV": 2.13, "gap_is_direct": true, "least_direct_gap_eV": 2.13, "density_g_per_cm3": 1.54, "volume_Å3_per_atom": 9.41, "magnetic_order": "none", "covalent_groups_of_non_metals_per_formula_unit": {"C16H15ClN4O2": 1}, "dimensions_of_bonding": 0, "is_polar": false, "nearest_neighbours_Å": {"C–H": 1.08, "C–O": 1.22, "C–N": 1.34, "C–C": 1.35, "C–Cl": 1.74}, "neighbours": {"C1, C2, C4, C8, C10 and C11": "1 H at 1.08 to 1.09 Å and 2 C at 1.35 to 1.45 Å (C–C–C 118 to 127°)", "C3, C14 and C16": "3 H at 1.08 to 1.09 Å and 1 N at 1.45 to 1.46 Å", "C5": "3 C (2 at 1.40 and 1 at 1.45 Å)", "C6 and C12": "2 N at 1.34 to 1.37 Å and 1 C at 1.38 to 1.43 Å", "C7": "2 C at 1.38 and 1.39 Å (122° apart) and 1 Cl at 1.74 Å", "C9": "1 N at 1.37 Å and 2 C at 1.38 and 1.42 Å", "C13": "1 O at 1.23 Å, 1 N at 1.41 Å and 1 C at 1.42 Å", "C15": "1 O at 1.22 Å and 2 N at 1.39 and 1.40 Å", "H1, H2, H3, H4, H5, H6, H7, H8, H9, H10, H11, H12, H13, H14 and H15": "1 C at 1.08 to 1.09 Å", "O1 and O2": "1 C at 1.22 to 1.23 Å", "N1 and N3": "3 C at 1.36 to 1.46 Å", "N2": "2 C at 1.34 and 1.35 Å (104° apart)", "N4": "3 C (1 at 1.40, 1 at 1.41 and 1 at 1.46 Å)", "Cl": "1 C at 1.74 Å"}, "lowest_mixture_of_other_formulas": [{"formula": "C", "share_of_atoms": 0.408}, {"formula": "NH3·H2O", "space_group": "Pbca", "share_of_atoms": 0.184, "formation_energy_eV_per_atom": -0.675}, {"formula": "NH4Cl", "space_group": "P-43m", "share_of_atoms": 0.158, "formation_energy_eV_per_atom": -0.706, "structure_is_from": "the Materials Project"}, {"formula": "NH4CH2O2N", "space_group": "Ibam", "share_of_atoms": 0.145, "formation_energy_eV_per_atom": -0.731, "structure_is_from": "the Materials Project"}, {"formula": "NH3", "space_group": "P2_13", "share_of_atoms": 0.105, "formation_energy_eV_per_atom": -0.365, "structure_is_from": "the Materials Project"}], "energy_above_that_mixture_meV_per_atom": 222}, "measured": ["Measured at 298 K: a = 8.244 Å, b = 8.319 Å, c = 12.722 Å, α = 77.86°, β = 77.50° and γ = 66.21° (Acta Crystallographica C, 2005; COD 2015004). The relaxed volume is 7.4% smaller. In the measured cell, the relaxed fractional coordinates put every atom but H within 0.16 Å of its measured place, and every H within 0.51 Å. A measured place of H is often rough, above all where it was found with X-rays, which hardly see H and put it too near the atom that it is bonded to."], "notes_on_the_results": {"notes": ["DFT reaches this structure both by itself and after a learned potential has taken the relaxation's first steps. No distortion of lower symmetry was looked for, except any that an order of spins or orbitals brings, so the crystal may be unstable against one.", "Its volume ends 7% smaller than in the measured structure from which it began. The calculation leaves out thermal and zero-point expansion.", "The strongest bonds, judged by their lengths, form separate C₁₆H₁₅O₂N₄Cl groups, and the shortest contact between those is H–O at 2.35 Å. Between atoms other than H it is C–O at 2.99 Å.", "No moments survive from a start with parallel spins.", "The band gap is direct, at the zone-boundary point k = (0, 0.5, 0.5). Here k is in the reciprocal axes of the conventional cell."]}, "run_times": {"relaxation_and_ground_state": ["The learned potential PET-MAD, first guess at the structure, which DFT may not use (76 atoms): 38 s on 4 vCPUs (Intel Xeon).", "r²SCAN+rVV10 single point, 2 runs (76 atoms, spin-polarised): 22 s (12 k-points) and 26 s (18 k-points) on 16 vCPUs.", "r²SCAN+rVV10 relaxation, 4 runs (76 atoms): from 27 s (18 k-points, 8 steps) to 48 s (12 k-points, 15 steps) on 16 vCPUs, summing to 2.3 min.", "r²SCAN+rVV10 single point with band energies, 2 runs (76 atoms, 18 k-points): 20 s (bands at 24 k-points) and 1.8 min (bands at 95 k-points) on 16 vCPUs.", "Together these used 85 vCPU-minutes."]}}